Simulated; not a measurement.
{"formula": "C4H5ClN2O4", "space_group": "P2_1/c", "property": "band gap", "method": {"name": "HSE06, without phonons or spin–orbit coupling, but for the values that name the coupling", "program": "dft", "known_error": "In our tests on crystals of molecules or rare-gas atoms, HSE06's gap was 2 to 4.6 eV narrower than our G₀W₀'s and 3.8 narrower than one measured band gap, though 0.3 above one edge of absorption."}, "notes": ["Coordinates of k are in the reciprocal axes of the conventional cell."], "values": {"band_gap_eV": 4.69, "gap_type": "indirect", "valence_top_at": "Γ", "conduction_bottom_at": "zone-boundary point k = (0.5, 0, 0)", "least_direct_gap_eV": 4.74, "least_direct_gap_at": "Γ", "band_gap_with_spin_orbit_eV": 4.69}, "structure": {"cell": {"a": 5.11, "b": 8.505, "c": 15.074, "beta": 106.65}, "sites": [["C", "4e", 0.0149, 0.1026, 0.1261], ["C", "4e", 0.1351, 0.1862, 0.068], ["C", "4e", 0.1562, 0.6819, 0.3334], ["C", "4e", 0.194, 0.6584, 0.8522], ["H", "4e", 0.0555, -0.0219, 0.1373], ["H", "4e", 0.0917, 0.0274, 0.4212], ["H", "4e", 0.2582, 0.6254, 0.2882], ["H", "4e", 0.2688, 0.1299, 0.0333], ["H", "4e", 0.3227, 0.5827, 0.8249], ["O", "4e", 0.1703, 0.2241, 0.3596], ["O", "4e", 0.3955, 0.6259, 0.1392], ["O", "4e", 0.4305, 0.6376, 0.56], ["O", "4e", 0.4316, 0.1429, 0.7762], ["N", "4e", 0.0677, 0.5912, 0.9078], ["N", "4e", 0.0947, 0.162, 0.5507], ["Cl", "4e", 0.446, 0.2326, 0.8592]], "relaxed_in": "r²SCAN+rVV10", "starting_structure": "a measured one from the Crystallography Open Database"}, "ground_state": {"method": "r²SCAN+rVV10", "program": "dft", "energy_above_hull_meV_per_atom": 763, "band_gap_eV": 3.39, "magnetic_order": "none"}, "notes_on_the_results": {"notes": ["Spin–orbit coupling doesn't change the gap in r²SCAN on this structure, and so is taken not to change HSE06's.", "The remaining notes are on the crystal's structure and ground state.", "Its volume ends 8% smaller than in the measured structure from which it began. The calculation leaves out thermal and zero-point expansion."]}, "run_times": {"this_property": ["HSE06 single point with band energies (64 atoms, 18 k-points, bands at 7 k-points): 20 s on 32 vCPUs (AMD EPYC).", "r²SCAN single point, 2 runs (64 atoms): 8 s (16 k-points) and 18 s (60 k-points) on 16 vCPUs (Intel Xeon).", "r²SCAN single point with band energies, 3 runs (64 atoms, 16 k-points): from 8 s (bands at 10 k-points) to 39 s (bands at 67 k-points) on 16 vCPUs (Intel Xeon), summing to 80 s.", "r²SCAN+SOC single point with band energies (64 atoms, 16 k-points, with a search for the band edges over many further k-points): 74 s on 16 vCPUs (Intel Xeon).", "Together these used 59 vCPU-minutes.", "Of these, the runs added for a study of the band edges with spin–orbit coupling (methods run: r²SCAN, r²SCAN+SOC) used 48 vCPU-minutes.", "A calculation may also rest on runs that weren't added for it."]}}